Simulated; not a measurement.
{"reaction": "[Fe(H₂O)₆]²⁺ + CN⁻ ⇌ [Fe(CN)(H₂O)₅]⁺ + H₂O", "what": "Binding of CN⁻, to give Fe(II) with 1 × cyanide, at a net charge of +1", "ligand": {"name": "cyanide", "as_a_neutral_molecule": "HCN", "SMILES_without_its_movable_protons,_and_with_its_donors_numbered": "[C-:1]#[N:2]"}, "about": "An equilibrium in water at 25 °C and infinite dilution, of the sort that decides what wet etches, cleans and polishes dissolve and keep in solution. A complex here has one central atom, and is given in its lowest form found, with whatever number of bound waters that has. Ions and ligands are crossed to fill series, so many of these species would really precipitate, polymerise or react further, or form too slowly to be seen, and none of that is considered.", "series": ["Binding of CN⁻, to give M(II) with 1 × cyanide, at a net charge of +1", "Binding of L, with a charge of −1, to give Fe(II) with 1 × L, at a net charge of +1", "Binding of CN⁻, to give Fe(II) with n × cyanide, at a net charge of +2 − n"], "method": {"solvent": "There are two models of the water, both inside a continuum. The fuller one gives each solute 12 explicit outer waters, beyond any that are bound to its centre. The other has no outer waters. The continuum has no hydrogen bonds, and hydrates small or highly charged ions too weakly, so without outer waters a reaction that neutralises charge is often too favourable by many powers of ten.", "structures": "The learned potential OrbMol-v2, with a cheap continuum and corrections from DFT, searched the number of bound waters, the donors, the protons' places, the shape and the conformation. The lowest forms were then relaxed in B3LYP-D4 by PySCF, in C-PCM water with SMD's radii, with def2-SVP on H to F, def2-TZVP on heavier atoms (less the main groups' f functions), and diffuse functions on N, chalcogens and halogens. They were ranked by their free energy in ωB97M-V, the main method, less 8 kJ/mol for each bound water, which is our estimate of its gain from outer waters. The lowest was given outer waters, as were any close second and any likely form with one or two more bound waters, which may last only among outer ones. The lowest of those was then taken, by that method and the potential's vibrations, or by DFT's own where those were in doubt. It's used in every method. The model with no outer waters uses the form from which that cluster was begun, which needn't be its own lowest. Except under its clusters, a species is described below as it is with no outer waters.", "outer_waters": "The learned potential searched about 250 arrangements of the outer waters on that form, and B3LYP-D4 relaxed the whole of the likeliest cluster in which the solute keeps its protons and ligands. Its vibrations are from one-sided differences of DFT's forces, less the potential's estimate of their anharmonic error. A solute X has the chemical potential of X(H₂O)₁₂, less that of (H₂O)₁₂ at a twelfth of the liquid's concentration. One minimum so stands for the liquid's many arrangements. Bound waters may come off as it relaxes, which leaves more than 12 outer ones, and those further ones are subtracted at water's own chemical potential. The solute's conformation isn't searched again among the waters, so it may keep an inner hydrogen bond that they would really open. A free ligand, or an ion with only water's ligands, usually has the mean of two or three independent searches. Any CCSD(T) value with outer waters is ωB97M-V's, plus what CCSD(T) changes in the reaction without them, in which each proton is for this counted as H₃O⁺ less H₂O. There is none if a species has another form among the waters.", "free_energies": "All methods share the terms for nuclear motion: a rigid rotor with B3LYP-D4's unscaled harmonic vibrations, from differences of its forces, with Grimme's free-rotor entropy for modes under about 100 cm⁻¹. Small imaginary wavenumbers, which waters' nearly free turns often give, count as real. The terms include the spin's multiplicity and the symmetry number, which for a complex and its clusters is that of its donors on the nearest ideal polyhedron, halved if it's chiral and its ligand isn't. A linear complex has the whole molecule's, if that is larger. Other forms, conformers and orbital degeneracy aren't counted. Solutes are at 1 mol/L, and water is the pure liquid.", "energies": "Final energies are single points by PySCF, in the def2-TZVPD basis with density fitting, in SMD's continuum of water at 25 °C, with SMD18's radii for Br and I and at least 2 Å for each metal. Elements past Kr have def2's scalar-relativistic core potentials, and there is no other relativity, no spin–orbit coupling and no counterpoise correction. The second continuum is C-PCM, with 1.2 times the van der Waals radii (1.32 Å for H, and at least 2.4 Å for metals) and no surface tensions. The values in a vacuum are on the same structures. There most ions with two or more negative charges don't bind their last electrons, which only the basis holds in. Open shells are unrestricted. Several fillings of the centre's open shell were tried where its levels lie close.", "water": "With outer waters, a water molecule's chemical potential is the step from (H₂O)₁₂ to (H₂O)₁₃, by the means of about 16 searches of each. Without them, it's that of one molecule in the continuum, at 55.34 mol/L.", "properties": "Charges, spins and Wiberg's bond orders are of ωB97M-V's orbitals in SMD, in intrinsic atomic orbitals that are built on the free atoms' Hartree–Fock orbitals. The frontier levels are that calculation's too, where the lowest empty one is often a diffuse state, and the dipole is about the centre of mass.", "tests": "Of 464 species that were searched again with twice the starts, 13 came out over 14 kJ/mol lower with outer waters, which is 2.5 powers of ten in a constant, and 13 as much higher. The largest fall was 25 kJ/mol. Of 925 searches of outer waters on ions that had several, 1 ended over 25 kJ/mol above their middle one, or the lower of two. Such a stray is left out, but wouldn't be noticed in a complex with a ligand, which nearly always has only one. In 189 reactions with no outer waters, ωB97M-V/def2-QZVPPD was 2.9 kJ/mol from the main method on average (4.2% of their free energies' mean size). In 189 reactions with no outer waters, ωB97M-V by Psi4 was 0.9 kJ/mol from the main method on average (1.3% of their free energies' mean size).", "runs": "The runs below include those on rival forms, whose warnings needn't apply to the forms that are used."}, "results": [{"model": "with 12 outer waters", "equation": "[Fe(H₂O)₆]²⁺ + CN⁻ ⇌ [Fe(CN)(H₂O)₅]⁺ + H₂O", "known_error": "Against 553 binding constants that were measured, or follow from measured constants, ωB97M-V's values with 12 outer waters were 2.5 powers of ten off on average (50% of their mean size), with a mean error of +1.8. The other methods' average misses were: PBE0-D3(BJ) 3.3, r²SCAN-D4 2.9, CCSD(T) 2.5 (on 131). Between like-charged cases that differ only in the ion or the ligand, the 2741 changes were off by 67% of their measured mean size, and 92% of the 1754 of a power of ten or more had the right sign. Within one oxidation state, the 2708 changes were off by 67% of their measured mean size, and 92% of the 1736 of a power of ten or more had the right sign. The check of ωB97M-V, whose marks were 2 powers of ten, 50% and 85%, was missed. For the 270 with a ligand that we class, like this one, as binding by one donor, the mean error was +0.3, with a standard deviation of 1.9. For the 137 with this case's charges, the mean error was +1.3, with a standard deviation of 2.0. For the 8 with this ion, the mean error was +4.6, with a standard deviation of 3.8. For the 3 with this ligand, the mean error was +0.3.", "scatter": "Independent searches of one solute's outer waters scatter by about 6 kJ/mol, which here is a standard deviation of about 1.3 in the value.", "log₁₀ K of binding": {"ωB97M-V": 5.1, "PBE0-D3(BJ)": 5.9, "r²SCAN-D4": 7.1}, "agreement": "The 3 methods agree in sign, and span 2.0, or 39% of ωB97M-V's value. They share the structures and the model of the water, whose errors aren't in that spread."}, {"model": "with no outer waters", "equation": "[Fe(H₂O)₆]²⁺ + CN⁻ ⇌ [Fe(CN)(H₂O)₅]⁺ + H₂O", "known_error": "Against 553 binding constants that were measured, or follow from measured constants, ωB97M-V's values with no outer waters were 9.3 powers of ten off on average (185% of their mean size), with a mean error of +9.3. The other methods' average misses were: PBE0-D3(BJ) 10.0, r²SCAN-D4 10.1, LC-ωPBE-D3(BJ) 10.4, CCSD(T) 9.1 (on 188). Between like-charged cases that differ only in the ion or the ligand, the 2741 changes were off by 121% of their measured mean size, and 93% of the 1754 of a power of ten or more had the right sign. Within one oxidation state, the 2708 changes were off by 120% of their measured mean size, and 93% of the 1736 of a power of ten or more had the right sign. The check of ωB97M-V, whose marks were 2 powers of ten, 50% and 85%, was missed. For the 270 with a ligand that we class, like this one, as binding by one donor, the mean error was +6.9, with a standard deviation of 5.1. For the 137 with this case's charges, the mean error was +7.7, with a standard deviation of 4.2. For the 8 with this ion, the mean error was +8.9, with a standard deviation of 8.7. For the 3 with this ligand, the mean error was +0.2.", "log₁₀ K of binding": {"ωB97M-V": 9.3, "PBE0-D3(BJ)": 10.9, "r²SCAN-D4": 11.1, "LC-ωPBE-D3(BJ)": 10.9}, "agreement": "The 4 methods agree in sign, and span 1.8, or 19% of ωB97M-V's value. They share the structures and the model of the water, whose errors aren't in that spread.", "in_another_continuum": {"ωB97M-V in C-PCM": 9.3}}], "free_energy's_parts_kJ_per_mol": {"ωB97M-V energy in a vacuum": -812.0, "ωB97M-V SMD solvation": 753.3, "B3LYP-D4 nuclear motion, with spin and symmetry": 5.7, "total with no outer waters": -53.0, "ωB97M-V change to the model with outer waters": 24.1, "total with 12 outer waters": -28.9}, "species": [{"species": "[Fe(H₂O)₆]²⁺", "spin": "quintet", "spins_tried": ["quintet"], "ωB97M-V_⟨S²⟩": 6.005, "coordination_number": 6, "shape": "octahedral", "bonds_to_the_centre": [{"donor": "H₂O", "B3LYP-D4_lengths_Å": [2.141, 2.148, 2.154, 2.154, 2.155, 2.157], "ωB97M-V_bond_orders": [0.17, 0.17, 0.16, 0.16, 0.16, 0.16]}], "ωB97M-V_charges_e": {"Fe": 1.45, "H₂O, on average": 0.09}, "ωB97M-V_spin_on_the_centre": 3.8, "most_positive_proton": {"on": "O", "ωB97M-V_charge_e": 0.437, "B3LYP-D4_bond_length_Å": 0.971}, "ωB97M-V_levels_eV": {"highest filled": -8.986, "lowest empty": 0.289}, "ωB97M-V_dipole_D": 6.34, "ωB97M-V_SMD_solvation_energy_kJ_per_mol": -913.9, "B3LYP-D4_zero_point_energy_kJ_per_mol": 380.4, "symmetry_number": 24, "searched": {"relaxations by the learned potential": 264, "constitutions ranked by DFT": 10, "forms that DFT began to relax": 6}, "other_forms": [{"form": "[Fe(H₂O)₅]²⁺", "spin": "quintet", "shape": "trigonal bipyramidal", "donors": {"H₂O": 5}, "free_energy_above_it_with_no_outer_waters_kJ_per_mol": {"ωB97M-V": 20.1, "PBE0-D3(BJ)": 16.0, "r²SCAN-D4": 21.0, "LC-ωPBE-D3(BJ)": 14.2}}], "its_clusters_with_outer_waters": [{"hydrogen_bonds_given_to_the_outer_waters": 12, "hydrogen_bonds_taken_from_them": 2, "ωB97M-V_charge_on_them_e": 0.67, "B3LYP-D4_bonds_to_the_centre_Å": {"H₂O": [2.131, 2.146, 2.166, 2.175, 2.197, 2.209]}, "ωB97M-V_chemical_potential_less_that_with_no_outer_waters_kJ_per_mol": -25.3}, {"hydrogen_bonds_given_to_the_outer_waters": 11, "hydrogen_bonds_taken_from_them": 3, "ωB97M-V_charge_on_them_e": 0.6, "B3LYP-D4_bonds_to_the_centre_Å": {"H₂O": [2.154, 2.155, 2.157, 2.172, 2.178, 2.193]}, "ωB97M-V_chemical_potential_less_that_with_no_outer_waters_kJ_per_mol": -16.6}, {"hydrogen_bonds_given_to_the_outer_waters": 12, "hydrogen_bonds_taken_from_them": 3, "ωB97M-V_charge_on_them_e": 0.61, "B3LYP-D4_bonds_to_the_centre_Å": {"H₂O": [2.089, 2.152, 2.157, 2.18, 2.237, 2.241]}, "ωB97M-V_chemical_potential_less_that_with_no_outer_waters_kJ_per_mol": -15.1}]}, {"species": "CN⁻", "spin": "singlet", "ωB97M-V_most_negative_donor's_charge_e": -0.61, "ωB97M-V_levels_eV": {"highest filled": -9.935, "lowest empty": 2.224}, "ωB97M-V_dipole_D": 0.54, "ωB97M-V_SMD_solvation_energy_kJ_per_mol": -266.2, "B3LYP-D4_zero_point_energy_kJ_per_mol": 12.9, "symmetry_number": 1, "searched": {"relaxations by the learned potential": 88, "constitutions ranked by DFT": 1, "forms that DFT began to relax": 4}, "its_clusters_with_outer_waters": [{"hydrogen_bonds_given_to_the_outer_waters": 0, "hydrogen_bonds_taken_from_them": 3, "ωB97M-V_charge_on_them_e": -0.23, "ωB97M-V_chemical_potential_less_that_with_no_outer_waters_kJ_per_mol": -8.0}, {"hydrogen_bonds_given_to_the_outer_waters": 0, "hydrogen_bonds_taken_from_them": 3, "ωB97M-V_charge_on_them_e": -0.22, "ωB97M-V_chemical_potential_less_that_with_no_outer_waters_kJ_per_mol": -2.8}, {"hydrogen_bonds_given_to_the_outer_waters": 0, "hydrogen_bonds_taken_from_them": 5, "ωB97M-V_charge_on_them_e": -0.25, "ωB97M-V_chemical_potential_less_that_with_no_outer_waters_kJ_per_mol": -12.7}]}, {"species": "[Fe(CN)(H₂O)₅]⁺", "spin": "quintet", "spins_tried": ["quintet"], "ωB97M-V_⟨S²⟩": 6.008, "coordination_number": 6, "shape": "octahedral", "opposite_each_other": ["C of CN and H₂O", "H₂O and H₂O", "H₂O and H₂O"], "bonds_to_the_centre": [{"donor": "C of CN", "B3LYP-D4_lengths_Å": [2.118], "ωB97M-V_bond_orders": [0.36]}, {"donor": "H₂O", "B3LYP-D4_lengths_Å": [2.175, 2.178, 2.18, 2.193, 2.204], "ωB97M-V_bond_orders": [0.15, 0.15, 0.14, 0.14, 0.13]}], "ωB97M-V_charges_e": {"Fe": 1.4, "CN": -0.82, "H₂O, on average": 0.08}, "ωB97M-V_spin_on_the_centre": 3.79, "most_positive_proton": {"on": "O", "ωB97M-V_charge_e": 0.435, "B3LYP-D4_bond_length_Å": 0.971}, "ωB97M-V_levels_eV": {"highest filled": -8.799, "lowest empty": 0.491}, "ωB97M-V_dipole_D": 15.45, "ωB97M-V_SMD_solvation_energy_kJ_per_mol": -396.0, "B3LYP-D4_zero_point_energy_kJ_per_mol": 335.7, "symmetry_number": 4, "searched": {"relaxations by the learned potential": 396, "constitutions ranked by DFT": 52, "forms that DFT began to relax": 8}, "other_forms": [{"form": "[Fe(CN)(H₂O)₄]⁺", "spin": "quintet", "shape": "trigonal bipyramidal", "donors": {"C of CN": 1, "H₂O": 4}, "free_energy_above_it_with_no_outer_waters_kJ_per_mol": {"ωB97M-V": 12.9, "PBE0-D3(BJ)": 8.0, "r²SCAN-D4": 11.5, "LC-ωPBE-D3(BJ)": 6.6}}], "B3LYP-D4_harmonic_wavenumbers_cm⁻¹": "55 68 70 78 92 103 107 110 126 130 133 138 139 147 222 230 257 272 294 299 306 314 321 340 345 389 401 486 507 518 541 560 1575 1576 1578 1580 1580 2221 3746 3749 3755 3756 3757 3822 3826 3832 3833 3834", "B3LYP-D4_atoms_Å": "Fe 0.000 0.000 0.000; C -0.155 2.067 0.436; N -0.237 3.211 0.675; O -0.602 -0.657 2.004; O -2.070 -0.190 -0.649; O 0.127 -2.132 -0.435; O 0.676 0.302 -2.076; O 2.083 -0.157 0.605; H -1.125 -0.026 2.524; H -1.082 -1.499 2.063; H -2.238 -0.897 -1.293; H -2.462 0.611 -1.034; H 0.551 -2.701 0.227; H 0.503 -2.402 -1.288; H 0.430 1.149 -2.481; H 0.425 -0.376 -2.723; H 2.671 -0.628 -0.009; H 2.523 0.690 0.786", "its_clusters_with_outer_waters": [{"hydrogen_bonds_given_to_the_outer_waters": 10, "hydrogen_bonds_taken_from_them": 7, "ωB97M-V_charge_on_them_e": 0.3, "B3LYP-D4_bonds_to_the_centre_Å": {"C of CN": [2.132], "H₂O": [2.132, 2.174, 2.224, 2.226, 2.253]}, "ωB97M-V_chemical_potential_less_that_with_no_outer_waters_kJ_per_mol": -11.7}], "the_first_cluster's_B3LYP-D4_atoms_Å": "Fe 0.000 0.000 0.000; C -0.213 2.020 -0.649; N -0.433 3.130 -0.954; O -0.940 0.387 1.980; O -1.907 -0.627 -0.834; O 0.019 -2.137 0.712; O 0.942 -0.675 -1.899; O 1.946 0.236 0.838; H -0.929 1.340 2.243; H -1.885 0.109 1.936; H -2.595 -0.674 -0.127; H -2.265 -0.046 -1.554; H 0.845 -2.334 1.223; H -0.003 -2.724 -0.072; H 0.551 -0.182 -2.674; H 0.695 -1.608 -2.048; H 2.620 0.468 0.153; H 2.008 0.880 1.598; O 3.412 0.488 -1.431; H 2.653 -0.042 -1.766; H 4.180 -0.100 -1.488; O -2.108 -3.037 2.237; H -2.394 -3.883 1.861; H -1.321 -2.770 1.701; O 2.252 -2.167 2.268; H 2.438 -1.360 1.743; H 1.740 -1.804 3.024; O -2.816 3.590 -2.475; H -3.516 3.902 -1.881; H -1.999 3.596 -1.928; O -3.360 -0.783 1.467; H -4.279 -0.631 1.734; H -3.098 -1.677 1.806; O 0.645 -0.670 3.976; H 0.173 -0.857 4.801; H -0.041 -0.386 3.325; O -0.687 -2.982 -1.808; H -1.368 -2.303 -1.613; H -1.151 -3.738 -2.198; O -2.730 0.906 -2.908; H -2.870 1.878 -2.759; H -3.488 0.600 -3.429; O -0.184 0.666 -3.926; H -0.195 0.156 -4.750; H -1.130 0.742 -3.654; O 1.917 1.710 3.075; H 1.102 2.258 2.997; H 1.618 0.936 3.596; O -0.762 5.059 1.106; H -0.685 4.514 0.290; H -1.642 5.463 1.055; O -0.578 2.953 2.837; H -0.687 3.748 2.255; H -0.979 3.188 3.687"}], "run_times": ["a search by a learned potential (OrbMol-v2, with a cheap continuum), with single points by B3LYP-D4 in C-PCM water in PySCF, 4 runs (2 to 22 atoms): 18 to 422 s each on 8 vCPUs (AMD EPYC).", "relaxation of the likeliest forms by B3LYP-D4 in C-PCM water, in PySCF, 4 runs (18 to 22 atoms): 325 to 1,623 s each on 8 vCPUs (AMD EPYC).", "a search by a learned potential (OrbMol-v2, with a cheap continuum), with single points and forces by B3LYP-D4 in C-PCM water in PySCF, 3 runs (21 to 22 atoms): 222 to 682 s each on 8 vCPUs (AMD EPYC).", "relaxation of the likeliest forms by B3LYP-D4 in C-PCM water, in PySCF, 2 runs (2 to 3 atoms): 17 to 29 s each on 4 vCPUs (AMD EPYC).", "vibrations by B3LYP-D4 in C-PCM water, in PySCF, 2 runs (2 to 3 atoms): 5 to 7 s each on 4 vCPUs (AMD EPYC).", "def2-TZVPD single points in PySCF, in four functionals in SMD water, and in ωB97M-V also in C-PCM and a vacuum, 11 runs (2 to 21 atoms): 11 to 715 s each on 4 vCPUs (AMD EPYC, Intel Xeon).", "vibrations by B3LYP-D4 in C-PCM water, in PySCF, 5 runs (15 to 19 atoms): 217 to 326 s each on 16 vCPUs (AMD EPYC).", "a search of outer waters by a learned potential (OrbMol-v2, with a cheap continuum), 7 runs (38 to 55 atoms): 283 to 1,347 s each on 32 vCPUs (AMD EPYC, Intel Xeon).", "relaxation with outer waters by B3LYP-D4 in C-PCM water, in PySCF, 7 runs (38 to 55 atoms): 224 to 2,263 s each on 16 vCPUs (AMD EPYC, Intel Xeon).", "vibrations with outer waters by B3LYP-D4 in C-PCM water, in PySCF, 15 runs (38 to 55 atoms): 590 to 2,283 s each on 32 vCPUs (AMD EPYC, Intel Xeon).", "def2-TZVPD single points in PySCF, in three functionals in SMD water, 4 runs (54 to 55 atoms): 1,197 to 1,349 s each on 16 vCPUs (AMD EPYC, Intel Xeon).", "def2-TZVPD single points in PySCF, in three functionals in SMD water, 3 runs (38 atoms): 683 to 754 s each on 8 vCPUs (AMD EPYC)."]}